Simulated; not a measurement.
{"formula": "CaNi3Ge2", "space_group": "P6_3/mmc", "property": "orbital make-up of the electronic states", "method": {"name": "r²SCAN, with Löwdin's projections of the states", "program": "our DFT code", "known_error": "In our tests on 61 crystals, our DFT code and VASP agreed within 0.05 eV on a centre and 1 point on a share nine times in ten, but another choice of orbitals often changes a share by 10 to 60% of itself, and typically moves a centre by 0.1 eV, or by 0.3 for an early metal's d and 0.7 for a metal's p."}, "notes": ["Our DFT code projects the states on free atoms' orbitals, made orthogonal by Löwdin's method, and our own script averages over energy, so counts and shares are approximate.", "A shell's centre is the mean energy of the middle 80% of its filled states, over all its element's atoms, and its marks are the means around their 10% and 90% points. Its count includes its share of the bonds, so a formally empty shell has one too.", "Energies are from the Fermi level, and states are counted down to −12 eV, or −17 for Ge 4s and Ge 4p. A shell may have gaps between its marks, so its centre is a mean and needn't be a level. Weight in a distant band can pull a mark far out, and the centre too.", "Densities of states are of both spins, and are converged to about 5%, except beside narrow peaks and in dips. Those at the Fermi level are averaged over about 0.1 eV, so beside a steep edge they take in its tail.", "The rest of the states lies in shells that aren't named, such as most elements' outer s, or in no orbital, as between the atoms. Most metals' empty p shells aren't projected on, so their neighbours' counts and shares take in part of that weight.", "The empty d shell of Ca is projected on for the shares, and not for the counts.", "The d shell of Ca is wide enough to take in part of the neighbours' states, so its weight at the Fermi level can be too high."], "values": {"filled_shells": {"Ni 3d": {"electrons_per_atom": 8.9, "centre_eV": -1.98, "lower_mark_eV": -3.7, "upper_mark_eV": -0.8}, "Ge 4s": {"electrons_per_atom": 1.6, "centre_eV": -9.17, "lower_mark_eV": -10.8, "upper_mark_eV": -4.5}, "Ge 4p": {"electrons_per_atom": 3.4, "centre_eV": -3.45, "lower_mark_eV": -5.6, "upper_mark_eV": -0.8}}, "states_at_the_fermi_level_per_eV_per_atom": 0.45, "mean_states_per_eV_per_atom_in_ranges_from_the_fermi_level": {"−1.5 to 0 eV": 1.24, "−0.3 to 0 eV": 0.54, "0 to 0.3 eV": 0.42, "0 to 1.5 eV": 0.4}, "shares_at_the_fermi_level_percent": {"Ni 3d": 59, "Ge 4p": 21, "Ca 3d": 10, "Ge 4s": 3, "the rest": 7}, "states_at_the_fermi_level_per_eV_per_atom_of_its_element": {"Ca 3d": 0.27, "Ni 3d": 0.54, "Ge 4s": 0.037, "Ge 4p": 0.29}}, "structure": {"cell": {"a": 3.984, "c": 13.526}, "sites": [["Ca", "2b", 0, 0, 0.25], ["Ni", "2a", 0, 0, 0], ["Ni", "4f", "1/3", "2/3", 0.0756], ["Ge", "4f", "1/3", "2/3", 0.6004]], "relaxed_in": "r²SCAN", "starting_structure": "a calculated one from the Open Quantum Materials Database"}, "ground_state": {"method": "r²SCAN", "program": "our DFT code", "energy_above_hull_meV_per_atom": 0, "magnetic_order": "none"}, "notes_on_the_results": {"notes": ["Within 1.5 eV of the Fermi level the density of states, per eV and atom and averaged over about 0.1 eV, is highest (2.90) at −1.05 eV. It stays above half of that from −1.38 to −0.88 eV. Within 1.5 eV of the Fermi level it is lowest (0.35) at the upper end of that range."]}, "run_times": {"this_property": ["Our DFT code, r²SCAN single point with density of states, 2 runs (12 atoms, 300 k-points, 1,805-point k-mesh for the density of states): 18 to 19 s each on 16 vCPUs (AMD EPYC).", "Of these, the runs added for the analysis of the shells (methods run: r²SCAN) used 4.8 vCPU-minutes.", "Of these, the runs added for the analysis of the Fermi level (methods run: r²SCAN) used 5.1 vCPU-minutes.", "A calculation may also rest on runs that weren't added for it."]}}